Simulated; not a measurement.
{"formula": "HfO2", "space_group": "Fm-3m", "property": "core-level shift in X-ray photoemission", "of": {"line": "O 1s", "reference": "IrO₂, in space group 136"}, "method": {"name": "r²SCAN without spin–orbit coupling, with a core electron taken out of one atom in a supercell of 48 atoms, and the valence electrons relaxed (ΔSCF). Our own script subtracts the reference crystal's result", "program": "VASP 6.6.1, with our DFT code and pydefect 0.10.1 for a charged supercell's images", "known_error": "In our tests on 16 lines of oxides with a gap, 11 shifts were 0.4 to 1.5 eV above the measured ones, by 1.1 on average, and the others, which were Ti's and those of the narrow-gap Bi₂O₂Se, were up to 0.8 below them."}, "notes": ["The hole leaves the supercell charged. The screening part includes a correction of +0.53 eV for its periodic images, with the electrons' permittivity of 4.9 that our DFT code gives in r²SCAN.", "Counted from the valence band's top, as the known error's measurements of such crystals are too, a shift tells as much of that top as of the atom's charge. Counted from the Fermi level, as most spectra are, the line would lie higher by up to that top's real distance from the conduction band. The top is r²SCAN's, whose error differs between kinds of state, so a small shift between two crystals with unlike tops may be the functional's.", "A positive shift is a higher binding energy than the reference's. The initial-state part is from the level's depth in the ground state, and the screening part is positive where the hole is screened less well than in the reference. Satellites, vibrations and surfaces are left out.", "The level's depth is from the crystal's own cell, and the screening part from two runs of the supercell with the same settings, with the hole and without. There the hole's atom is a species of its own, and the others may have softer PAW files.", "The reference was calculated at its measured structure.", "The remaining notes are on the crystal's structure and ground state.", "The gap in r²SCAN is typically 20 to 30% too narrow, by our tests."], "structure": {"cell": {"a": 5.058}, "sites": [["Hf", "4a", 0, 0, 0], ["O", "8c", 0.25, 0.25, 0.25]], "relaxed_in": "r²SCAN", "starting_structure": "a calculated one from the Materials Project"}, "values": {"binding_energy_from_the_valence_band_top_eV": 528.32, "binding_energy_shift_eV": -1.68, "initial_state_part_eV": -3.3, "screening_part_eV": 1.63, "counted_from": "the valence band's top", "reference_counted_from": "the Fermi level"}, "ground_state": {"method": "r²SCAN", "program": "our DFT code", "energy_above_hull_meV_per_atom": 81, "magnetic_order": "none"}, "notes_on_the_results": {"notes": ["The remaining notes are on the crystal's structure and ground state.", "The crystal lies 81 meV per atom above another structure of this formula, a measured one (COD 1528988) in space group P2_1/c."]}, "run_times": {"this_property": ["Our DFT code, r²SCAN DFPT permittivity and Born charges with their ground state (3 atoms, 7×7×7 k-mesh, further k-points of its own for the field's response): 7 s on 4 vCPUs (AMD EPYC).", "pydefect, image-charge correction: 2 s on 4 vCPUs (Intel Xeon).", "Its runs, timed or not, include those on its reference."]}}